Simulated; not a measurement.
{"stack": "amorphous HfO₂ and amorphous SiO₂ between TiN(001) electrodes with 1.7 more O per nm²", "model": "The clean cell has 311 atoms and an area of 116 Å², with sides of 10.8 and 10.8 Å. It repeats the electrode and the oxide with no vacuum, so it's a shorted capacitor with two interfaces, whose outer planes of metal are 23.0 Å apart. The amorphous HfO₂ lies at interface 1 and reaches 12.2 Å from it, and the amorphous SiO₂ at interface 2. The electrode is 5 atomic planes of rock-salt TiN(001). It has r²SCAN's lattice. The oxide has 2 O atoms beyond its formula for each interface. So thin a glass lies partly in layers along the electrodes. The clean stack has fields of its own, which a charged defect feels: its bands fall towards the boundary between the oxides from both sides, by about 1.2 eV through the SiO₂. The learned potential PET-MAD melted the oxide and cooled it over 19 ps to its bulk's density, with springs that kept the electrode whole, the silica fully bonded and the layers from mixing. r²SCAN took the lowest of 3 such stacks, tried 56 local disturbances on it (none of the last round lowered it by over 0.06 eV), and relaxed its atoms and period. It is one model, and a real interface has many structures. A barrier comes from a straight line through the oxide's inner potentials, extended towards the metal, though in a glass they can bend. ", "method": "Plane-wave PAW DFT, with waves that fade out about a cutoff of 510 eV and end at 561, a shifted 2×2×1 k-mesh and 0.2 eV of Gaussian smearing, extrapolated to none. The meta-GGA r²SCAN relaxed all the atoms. The screened hybrid HSE06, the meta-GGA LAK and the GGA PBEsol are single points on its structures. Each functional's last run had a search for lower electronic states, and a free spin unless a note says otherwise. A hybrid gives the oxide the widest gap of these, and is the least suited to the metal. The edges of amorphous HfO₂ are the mean highest filled and lowest empty levels of 6 bulk cells of about 110 atoms. They lie in its bands' tails, lack spin–orbit coupling, and in HSE06 scatter by 0.10 and 0.05 eV. Learned potentials quenched those cells, which were picked from more for a low energy and a wide gap, and DFT relaxed them. The edges of amorphous SiO₂ are the mean highest filled and lowest empty levels of 6 bulk cells of about 110 atoms, less any on an atom that lacks a bond. They lie in its bands' tails, lack spin–orbit coupling, and in HSE06 scatter by 0.03 and 0.02 eV. Learned potentials quenched those cells, which were picked from more for a low energy and a wide gap, and DFT relaxed them. The edges are lined up by the potential at the oxide's inner atoms, and followed along its slope to 2 Å from the metal's outer plane.", "known_errors": "Against 10 measured barriers for electrons, in stacks with stoichiometric interfaces, HSE06 was 1.34 eV off on average (42% of their size), mostly too low. That failed our check, as it did no better between like cases than predicting no change. Against 8 measured barriers for electrons, in stacks with oxidised interfaces, HSE06 was 0.80 eV off on average (25% of their size), mostly too low. That failed our check, as it did no better between like cases than predicting no change. A defect's shift of the barrier had the measured sign in 9 of 9 cases in HSE06, as a median over sites, though 7 of those medians were under 0.1 eV. No formation energy or size of a shift was checked.", "barriers_from_the_fermi_level_eV": {"interface 1": {"electrons": {"HSE06": 1.38, "LAK": 1.1, "r²SCAN": 1.1, "PBEsol": 0.98}, "holes": {"HSE06": 4.18, "LAK": 3.49, "r²SCAN": 3.34, "PBEsol": 2.91}}, "interface 2": {"electrons": {"HSE06": 3.0, "LAK": 2.54, "r²SCAN": 2.8, "PBEsol": 2.53}, "holes": {"HSE06": 4.47, "LAK": 3.68, "r²SCAN": 3.56, "PBEsol": 3.1}}}, "rise_of_an_electron's_energy_towards_interface_2_eV_per_nm": {"HSE06": {"amorphous HfO₂": -0.39, "amorphous SiO₂": 1.44}, "LAK": {"amorphous HfO₂": -0.34, "amorphous SiO₂": 1.41}, "r²SCAN": {"amorphous HfO₂": -0.36, "amorphous SiO₂": 1.37}, "PBEsol": {"amorphous HfO₂": -0.36, "amorphous SiO₂": 1.32}}, "bader_electrons_gained_by_the_electrode_per_nm2_of_interface": {"HSE06": -2.4, "LAK": -2.37, "r²SCAN": -2.33, "PBEsol": -2.23}, "states_at_the_fermi_level_per_eV_and_oxide_atom_by_distance_from_interface_1": {"HSE06": {"3 Å": 0.027, "5 Å": 0.001, "8 Å": 0.0, "11 Å": 0.0, "14 Å": 0.0, "17 Å": 0.0, "20 Å": 0.009}, "LAK": {"3 Å": 0.034, "5 Å": 0.001, "8 Å": 0.0, "11 Å": 0.0, "14 Å": 0.0, "17 Å": 0.0, "20 Å": 0.013}, "r²SCAN": {"3 Å": 0.036, "5 Å": 0.002, "8 Å": 0.0, "11 Å": 0.0, "14 Å": 0.0, "17 Å": 0.0, "20 Å": 0.014}, "PBEsol": {"3 Å": 0.042, "5 Å": 0.003, "8 Å": 0.0, "11 Å": 0.0, "14 Å": 0.0, "17 Å": 0.0, "20 Å": 0.017}}, "bonds_from_the_electrode_to_the_oxide_in_r²SCAN": {"interface 1": {"N–Hf": {"per_nm2": 5.2, "mean_angstrom": 2.29}, "Ti–O": {"per_nm2": 10.3, "mean_angstrom": 2.11}}, "interface 2": {"Ti–O": {"per_nm2": 6.9, "mean_angstrom": 1.93}}}, "structure_in_r²SCAN": {"lattice_angstrom": [[10.79, 0.0, 0.0], [0.0, 10.79, 0.0], [-0.29, 2.055, 31.514]], "atoms_angstrom": ["N 11.35 7.72 0.01", "N 12.21 3.58 -0.01", "N 9.69 5.27 0.08", "N 7.18 6.87 0.07", "Ti 11.79 5.69 0.14", "Ti 9.24 7.30 -0.23", "N 13.03 -0.57 0.04", "N 10.56 1.13 -0.01", "N 8.05 2.74 0.11", "N 5.53 4.41 0.02", "N 3.05 6.08 -0.02", "Ti 12.69 1.52 -0.25", "Ti 10.18 3.21 -0.25", "Ti 7.58 4.79 -0.15", "Ti 5.11 6.49 0.15", "N 8.86 -1.38 0.04", "N 6.38 0.29 0.05", "N 3.93 1.94 0.05", "Ti 10.94 -1.00 -0.17", "Ti 8.43 0.71 -0.22", "Ti 5.96 2.33 0.17", "Ti 3.48 4.01 0.15", "N 4.68 -2.24 0.06", "Ti 6.79 -1.78 -0.07", "Ti 4.31 -0.17 0.08", "Ti 2.64 -2.65 0.15", "N 11.76 5.66 2.11", "N 9.28 7.33 2.09", "Ti 11.30 7.77 2.14", "N 12.60 1.51 2.09", "N 10.12 3.17 2.09", "N 7.62 4.82 2.11", "N 5.14 6.49 2.12", "Ti 12.16 3.53 2.13", "Ti 9.66 5.24 2.13", "Ti 7.24 6.92 2.12", "N 10.94 -0.97 2.08", "N 8.47 0.68 2.10", "N 5.97 2.33 2.13", "N 3.47 4.00 2.12", "Ti 12.99 -0.52 2.12", "Ti 10.54 1.09 2.08", "Ti 8.10 2.74 2.12", "Ti 5.59 4.42 2.17", "Ti 3.05 6.07 2.13", "N 6.80 -1.81 2.10", "N 4.31 -0.15 2.12", "Ti 8.87 -1.38 2.11", "Ti 6.41 0.26 2.15", "Ti 3.85 1.90 2.14", "N 2.63 -2.63 2.12", "Ti 4.74 -2.21 2.16", "N 11.35 7.75 4.23", "N 12.18 3.58 4.23", "N 9.69 5.25 4.23", "N 7.21 6.90 4.25", "Ti 11.78 5.67 4.21", "Ti 9.28 7.32 4.27", "N 13.01 -0.55 4.26", "N 10.53 1.10 4.24", "N 8.04 2.75 4.25", "N 5.55 4.41 4.24", "N 3.05 6.08 4.25", "Ti 12.60 1.51 4.30", "Ti 10.11 3.16 4.28", "Ti 7.63 4.82 4.27", "Ti 5.12 6.49 4.22", "N 8.87 -1.39 4.22", "N 6.39 0.26 4.25", "N 3.88 1.92 4.26", "Ti 10.94 -0.97 4.25", "Ti 8.46 0.69 4.30", "Ti 5.97 2.33 4.22", "Ti 3.46 4.00 4.23", "N 4.73 -2.22 4.25", "Ti 6.81 -1.80 4.23", "Ti 4.30 -0.14 4.25", "Ti 2.63 -2.64 4.23", "N 11.77 5.67 6.35", "N 9.29 7.32 6.38", "Ti 11.36 7.75 6.32", "N 12.59 1.51 6.38", "N 10.10 3.17 6.39", "N 7.62 4.83 6.37", "N 5.14 6.49 6.33", "Ti 12.15 3.59 6.34", "Ti 9.69 5.25 6.32", "Ti 7.20 6.90 6.39", "N 10.95 -0.97 6.38", "N 8.45 0.68 6.38", "N 5.96 2.33 6.35", "N 3.46 4.01 6.33", "Ti 13.01 -0.56 6.41", "Ti 10.53 1.09 6.37", "Ti 8.02 2.76 6.39", "Ti 5.55 4.42 6.32", "Ti 3.08 6.08 6.40", "N 6.81 -1.81 6.39", "N 4.31 -0.15 6.37", "Ti 8.88 -1.40 6.33", "Ti 6.39 0.24 6.35", "Ti 3.88 1.94 6.42", "N 2.65 -2.63 6.35", "Ti 4.74 -2.23 6.33", "N 11.37 7.75 8.44", "N 12.14 3.62 8.45", "N 9.70 5.24 8.41", "N 7.23 6.90 8.54", "Ti 11.71 5.69 8.44", "Ti 9.34 7.31 8.46", "N 13.06 -0.56 8.71", "N 10.53 1.10 8.55", "N 8.02 2.74 8.61", "N 5.52 4.42 8.37", "N 3.07 6.08 8.53", "Ti 12.54 1.56 8.44", "Ti 10.11 3.22 8.44", "Ti 7.61 4.78 8.45", "Ti 5.16 6.50 8.40", "N 8.89 -1.40 8.41", "N 6.37 0.25 8.47", "N 3.86 1.92 8.54", "Ti 10.91 -1.03 8.46", "Ti 8.43 0.64 8.44", "Ti 5.93 2.34 8.43", "Ti 3.44 4.03 8.38", "N 4.77 -2.21 8.41", "Ti 6.84 -1.75 8.54", "Ti 4.37 -0.22 8.39", "Ti 2.66 -2.64 8.42", "Hf 2.95 5.74 20.11", "Hf 10.48 7.06 12.03", "Hf 10.65 4.74 14.62", "O 9.68 2.94 15.05", "O 6.73 6.79 17.70", "Hf 3.54 9.22 16.09", "Hf 4.93 11.19 13.20", "O 6.30 9.40 20.62", "O 0.45 9.31 20.38", "Hf 10.59 1.00 11.09", "O 1.40 3.15 13.44", "O 4.16 7.72 13.85", "Hf 7.13 -0.46 16.27", "O 10.74 5.33 16.75", "O 5.95 11.64 14.94", "O -1.65 -3.32 18.98", "Hf -0.48 9.23 18.40", "Hf 7.03 0.22 19.34", "Hf 9.82 -1.80 14.76", "O 7.53 2.14 19.20", "O 5.53 9.09 15.78", "Hf 1.41 6.82 16.82", "O 6.99 -1.43 18.16", "O 3.13 10.88 16.96", "O 6.82 1.14 12.48", "Hf 1.03 3.94 11.39", "O -0.92 2.79 17.73", "O 1.38 8.18 12.39", "Hf 2.24 12.38 17.98", "O 10.49 5.04 12.63", "O 1.73 8.39 15.39", "O 7.15 6.66 12.84", "Hf -0.54 1.12 16.56", "O -2.82 3.47 12.84", "O 8.52 0.68 10.49", "O 9.43 1.09 12.72", "O 6.31 6.69 20.63", "O 7.04 4.34 20.56", "O -1.79 10.34 19.92", "O 12.51 5.13 21.57", "O 10.32 -2.88 16.70", "Hf 5.01 5.74 16.87", "O 4.09 13.35 18.11", "Hf 7.18 -4.00 10.73", "O 3.96 0.05 11.22", "O 0.37 13.76 22.30", "O 5.19 6.45 10.53", "O 3.51 12.89 15.09", "O 3.35 10.38 14.27", "O -1.42 8.81 12.74", "O 9.23 7.11 10.54", "Hf 8.63 6.73 16.90", "O 10.50 -3.81 14.18", "O 8.56 5.20 15.48", "O 3.06 7.59 20.71", "O 6.11 -1.28 12.94", "O 4.58 15.29 20.63", "O 5.32 12.02 20.15", "O 6.23 14.70 17.52", "Hf 8.41 5.94 20.12", "O -2.57 -0.39 14.40", "O 12.59 5.49 15.04", "O 1.27 2.02 16.22", "O 4.14 9.00 18.54", "Hf 7.91 10.14 12.03", "Hf 6.13 7.91 14.18", "O 1.48 8.47 18.19", "O 9.18 -0.68 16.94", "Hf 2.16 -1.00 11.04", "Hf 2.31 7.17 13.85", "Hf 3.86 2.10 10.69", "O 3.48 17.84 16.52", "O 3.87 2.15 12.74", "Hf 14.18 3.92 13.97", "Hf 7.78 2.76 10.92", "O 3.13 4.02 10.57", "O 8.67 -5.81 18.26", "O 5.10 4.47 13.16", "O 6.77 14.03 15.18", "O 8.00 8.12 15.47", "O -2.60 1.46 16.23", "O 1.49 3.12 19.07", "O 12.46 1.91 10.60", "O 7.58 4.76 10.50", "Hf 2.53 9.19 19.72", "Hf 3.26 6.11 10.69", "O 10.09 3.04 10.69", "Hf 5.11 13.09 16.27", "O 10.99 -0.90 10.48", "Hf 8.22 3.51 16.76", "O 0.50 0.28 18.12", "O 15.00 15.06 15.82", "O 2.64 5.51 12.63", "O 2.90 8.07 10.44", "O 4.47 17.03 18.77", "Hf 10.86 4.31 18.59", "Hf 1.83 11.85 14.30", "Hf 5.74 7.96 19.07", "Hf 5.81 3.09 19.32", "Hf 6.85 4.84 13.81", "O 1.61 5.79 18.62", "O 11.80 5.81 10.57", "O 12.10 0.30 12.50", "O 4.13 10.26 21.64", "Hf 8.05 12.54 14.09", "O 3.93 12.40 29.21", "O 3.73 2.15 21.93", "O 7.87 10.21 27.15", "O 3.19 13.99 24.45", "O 11.44 8.48 23.61", "O -1.50 9.08 22.27", "Si 3.86 3.93 25.76", "O 2.09 3.53 29.40", "O 2.72 11.33 19.87", "O 4.34 7.01 24.79", "O 4.62 1.07 24.13", "O 6.09 11.61 17.53", "O 7.88 4.96 24.34", "Si -0.22 10.93 25.45", "O 6.32 8.48 28.15", "Si 5.00 11.28 28.61", "Si 6.22 12.05 23.85", "Si 7.91 8.89 28.11", "O 1.96 7.67 25.76", "O 7.88 13.00 26.96", "Si 12.55 8.89 24.72", "Si 3.30 6.80 26.05", "O 3.77 13.92 27.15", "Si 5.68 9.83 22.04", "Si 8.53 16.92 28.53", "Si 0.12 1.58 28.02", "O 7.09 11.49 25.05", "O 10.16 15.58 20.55", "O 5.64 8.75 23.23", "O 5.14 9.20 25.87", "O -0.61 3.02 27.83", "O 5.75 5.20 22.88", "O 8.67 7.50 27.61", "O 12.76 1.11 23.34", "O 5.41 4.27 25.36", "O -0.22 11.33 21.94", "O 3.19 9.21 24.03", "Si 11.08 4.54 21.95", "O 9.13 7.30 24.29", "Si 3.91 11.71 20.90", "O 4.01 7.38 27.39", "O 9.54 9.82 24.85", "O 7.34 6.50 29.56", "O 8.09 13.71 29.47", "O 2.98 5.24 26.07", "Si 4.92 8.73 27.43", "Si 2.83 2.56 28.37", "Si -2.21 14.06 27.98", "O 10.37 5.19 23.25", "O 0.20 -0.06 15.00", "O -0.54 11.36 26.94", "O 1.70 1.66 27.63", "O 6.07 6.17 15.23", "Si 7.16 11.59 26.67", "Si -0.78 10.04 21.19", "O 8.41 6.24 22.04", "O 4.17 9.90 28.29", "Si 4.62 8.57 24.47", "Si 8.93 5.90 23.52", "Si 3.36 12.69 23.52", "O 9.80 5.64 29.44", "O 6.52 11.14 22.52", "Si 6.41 4.32 24.08", "Si 0.44 12.34 23.01", "Si 5.88 5.25 21.28", "O 6.56 2.80 23.50", "O 10.49 12.21 24.44", "O 6.24 11.06 29.58", "O 1.24 10.22 25.46", "Si -0.97 8.66 23.77", "O 8.21 4.81 27.59", "O 8.67 9.29 29.47", "O 5.83 2.48 10.48", "O 7.15 -1.89 10.60", "O -0.08 11.81 29.50", "O 5.63 11.74 27.19"]}, "run_times": ["relaxation with r²SCAN (311 atoms): 142 s on 16 vCPUs (AMD EPYC).", "single point with r²SCAN (311 atoms): 694 s on 32 vCPUs (AMD EPYC).", "single point with HSE06 (311 atoms): 339 s on one H100.", "single point with LAK (311 atoms): 738 s on 32 vCPUs (AMD EPYC).", "single point with PBEsol (311 atoms): 500 s on 32 vCPUs (AMD EPYC)."]}